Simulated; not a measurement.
{"material": "rutile TiO₂ with 2 Ga for Ti and 2 interstitial H in 8 formula units, in the lowest arrangement found, stress-free", "wanted": "its energy against competing phases", "series": ["rutile TiO₂ with 2 M for Ti and 2 interstitial H in 8 formula units, in the lowest arrangement found, stress-free: M changes", "rutile TiO₂ with 2 Ga for Ti in 8 formula units, made neutral, in the lowest arrangement found, stress-free: what makes it neutral changes", "rutile TiO₂ with n times 1 Ga for Ti and 1 interstitial H, in the lowest arrangement found, stress-free: the share changes"], "method": "Plane-wave PAW DFT in VASP 6.6.1 (a patched build, r10), at 0 K and without spin, in a neutral periodic cell, Ti₆Ga₂H₂O₁₆. It has a cutoff of 600 eV, mostly the GW potentials, a correction for Pulay stress, and 16 k-points, moved a quarter of a step off Γ. The learned potential PET-MAD relaxed all 264 distinct arrangements of the added and missing atoms. It then searched for distortions from 222 shaken starts, and PBEsol relaxed its lowest 6 minima and went on from the lowest. The arrangements had two searches, of which the second and longer favoured symmetric ones, and replaced the first only if PBEsol put it 3 meV per formula unit lower. Each functional relaxed the atoms and the lattice itself, and went on downhill wherever a vibration at Γ was unstable, alone or with a strain, whose stiffness was taken from the learned potential. So only distortions with this cell's period were tried. Each other phase has its own search and relaxations, in a cell and on a k-mesh of its own. HSE06's energies are for the r²SCAN+rVV10 structures, as PBEsol's on a fine k-mesh plus the hybrid's change from it on a coarse one.", "definitions": "A formula unit is that of the undoped host, TiO₂, with its share of any added or missing atoms. Energies have no zero-point or thermal part, and no surfaces. A cell's framework is the bonds of the cations on Ti's sites, up to 1.3 times each one's mean length. The cell counts as its phase while it keeps most of the ideal framework's bonds, gains few others, and keeps roughly its shape, so it may be tilted, distorted, or rebuilt around a dopant. Coordinations are Hoppe's effective ones.", "known_errors": ["Against measurements, where the first method is judged by marks that were set beforehand.", "The enthalpy from undoped rutile to anatase, brookite and α-PbO₂-type TiO₂, in r²SCAN+rVV10, PBEsol, the LDA and HSE06: 3 changes are off by 169%, 287%, 240% and 305% of their mean size (mark 50%); the sign is right in 0, 0, 0 and 0 of 3 (mark 100%). That misses.", "Every method here puts undoped anatase, brookite and α-PbO₂-type TiO₂ below rutile, though all three are measured to lie above it.", "In four cases, finer k-meshes moved these energies by up to 1.5 meV per formula unit (6% of that difference), and HSE06's by up to 4 meV (1% of that one).", "A doped cell is one arrangement, and not an average over them. So the arrangement, and the cell's shape, can decide the sign of a change, and of a trend with the share.", "The learned potential slightly favours polar forms. Of the first 135 cells that were searched again from another seed, two ended lower, by 1 and 4 meV per formula unit. "], "the anatase phase's energy over the rutile one's, in meV per formula unit": {"r²SCAN+rVV10": 61.8, "PBEsol": 2.4, "LDA": 24.3, "HSE06": -11.1, "methods_agree_on_the_sign": "no"}, "changes": {"from": "rutile TiO₂, stress-free", "the anatase phase's energy over the rutile one's, in meV per formula unit": {"r²SCAN+rVV10": 66.1, "PBEsol": 65.2, "LDA": 58.9, "HSE06": 80.2, "methods_agree_on_the_sign": "yes"}}, "each_phase_in_r²SCAN+rVV10": {"rutile": {"space_group": "P1", "a_b_c_A": [4.513, 4.714, 2.951], "volume_per_formula_unit_A3": 31.38, "mean_bond_A_and_coordination": {"Ti": [1.941, 5.6], "Ga": [1.977, 6.0], "H": [0.984, 1.0]}, "framework's_bonds": {"ideal": 48, "lost": 0, "new": 0}, "largest_shift_from_an_ideal_site_A": 0.26, "HSE06_gap_eV": 4.08}, "anatase": {"space_group": "P2_1", "a_b_c_A": [3.745, 3.745, 9.683], "volume_per_formula_unit_A3": 33.94, "mean_bond_A_and_coordination": {"Ti": [1.94, 5.8], "Ga": [1.974, 5.9], "H": [0.996, 1.0]}, "framework's_bonds": {"ideal": 48, "lost": 0, "new": 0}, "largest_shift_from_an_ideal_site_A": 0.59, "HSE06_gap_eV": 3.69}}, "run_times": ["a search with the learned potential PET-MAD, 2 runs (26 atoms): 119 to 241 s each on 16 vCPUs (AMD EPYC, Intel Xeon).", "a search with the learned potential PET-MAD, 2 runs (26 atoms): 207 to 300 s each on 32 vCPUs (AMD EPYC).", "PBEsol relaxation in VASP, 14 runs (26 atoms): 98 to 337 s each on 16 vCPUs (AMD EPYC, Intel Xeon).", "PBEsol forces on displaced atoms in VASP, 19 runs (26 atoms): 520 to 1,191 s each on 16 vCPUs (AMD EPYC, Intel Xeon).", "r²SCAN+rVV10 relaxation in VASP, 2 runs (26 atoms): 997 to 1,829 s each on 16 vCPUs (AMD EPYC).", "PBEsol permittivity and Born charges by perturbation theory in VASP, 3 runs (26 atoms): 524 to 1,265 s each on 16 vCPUs (AMD EPYC).", "r²SCAN+rVV10 forces on displaced atoms in VASP, 12 runs (26 atoms): 607 to 1,183 s each on 16 vCPUs (AMD EPYC, Intel Xeon).", "r²SCAN+rVV10 forces on a crystal that slides across the grid in VASP, 4 runs (26 atoms): 446 to 1,106 s each on 16 vCPUs (AMD EPYC, Intel Xeon).", "r²SCAN+rVV10 relaxation under constant forces in VASP, 2 runs (26 atoms): 1,915 to 2,227 s each on 16 vCPUs (AMD EPYC).", "r²SCAN+rVV10 levels on a fine mesh in VASP (26 atoms): 584 s on 16 vCPUs (AMD EPYC).", "PBEsol relaxation under constant forces in VASP, 2 runs (26 atoms): 309 to 366 s each on 16 vCPUs (AMD EPYC).", "PBEsol levels on a fine mesh in VASP, 3 runs (26 atoms): 224 to 278 s each on 16 vCPUs (AMD EPYC, Intel Xeon).", "LDA relaxation in VASP, 2 runs (26 atoms): 201 to 384 s each on 16 vCPUs (AMD EPYC).", "LDA forces on displaced atoms in VASP, 4 runs (26 atoms): 356 to 595 s each on 16 vCPUs (AMD EPYC).", "LDA permittivity and Born charges by perturbation theory in VASP (26 atoms): 866 s on 16 vCPUs (AMD EPYC).", "LDA relaxation under constant forces in VASP, 2 runs (26 atoms): 209 to 234 s each on 16 vCPUs (Intel Xeon).", "LDA levels on a fine mesh in VASP (26 atoms): 382 s on 16 vCPUs (AMD EPYC).", "HSE06 single point in VASP, 2 runs (26 atoms): 620 to 831 s each on 32 vCPUs (AMD EPYC).", "dielectric-dependent hybrid single point in VASP (26 atoms): 705 s on 32 vCPUs (AMD EPYC)."]}